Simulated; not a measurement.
{"formula": "NaLiHSiB3O8", "space_group": "P2_1/c", "property": "relaxed structure and ground state", "method": {"name": "optB86b-vdW", "program": "VASP 6.6.1", "in_general": "The crystal is relaxed with density functional theory in VASP, a plane-wave PAW code, using optB86b-vdW, a nonlocal van der Waals functional, with spin. DFT starts from a learned potential's guess (PET-MAD or PET-OMat) where that lies near the starting structure, and from the starting structure too where the guess goes far. A few collinear magnetic orders are tried wherever a moment survives, and the relaxation keeps the starting symmetry unless such an order lowers it. All this is at 0 K, for perfectly ordered crystals, without zero-point energy, spin–orbit coupling or a Hubbard U. VASP gives the energies, forces and stresses, and our own optimiser moves the atoms and the cell, with the stress corrected for the finite cutoff."}, "structure": {"cell": {"a": 6.746, "b": 13.864, "c": 7.67, "beta": 124.04}, "sites": [["Na", "4e", 0.0323, 0.0085, 0.2441], ["Li", "4e", 0.4565, 0.1972, 0.1323], ["H", "4e", 0.308, 0.6149, 0.0451], ["Si", "4e", 0.0451, 0.7476, 0.7062], ["B", "4e", 0.2309, 0.1506, 0.6858], ["B", "4e", 0.3202, 0.6495, 0.5814], ["B", "4e", 0.4627, 0.0051, 0.7121], ["O", "4e", 0.0239, 0.1524, 0.7079], ["O", "4e", 0.124, 0.6572, 0.3577], ["O", "4e", 0.1868, 0.2228, 0.5249], ["O", "4e", 0.2456, 0.0509, 0.6172], ["O", "4e", 0.2794, 0.7165, 0.7084], ["O", "4e", 0.3185, 0.546, 0.6452], ["O", "4e", 0.451, 0.1716, 0.8862], ["O", "4e", 0.4674, 0.5912, 0.1585]], "relaxed_in": "optB86b-vdW", "starting_structure": "a measured one from the Crystallography Open Database", "before_relaxation": {"space_group": "P2_1/c", "cell": {"a": 6.762, "b": 13.802, "c": 7.688, "beta": 124.09}, "sites": [["Na", "4e", 0.0267, 0.0094, 0.2456], ["Li", "4e", 0.462, 0.1995, 0.1383], ["H", "4e", 0.301, 0.6007, 0.064], ["Si", "4e", 0.0378, 0.7461, 0.7048], ["B", "4e", 0.2096, 0.1602, 0.6623], ["B", "4e", 0.308, 0.6507, 0.584], ["B", "4e", 0.471, 0.0022, 0.714], ["O", "4e", 0.0267, 0.1517, 0.7127], ["O", "4e", 0.115, 0.6584, 0.3491], ["O", "4e", 0.1843, 0.2241, 0.5105], ["O", "4e", 0.2543, 0.0506, 0.6239], ["O", "4e", 0.2673, 0.7182, 0.7102], ["O", "4e", 0.3154, 0.544, 0.648], ["O", "4e", 0.4511, 0.1725, 0.8802], ["O", "4e", 0.4701, 0.5949, 0.1638]]}}, "values": {"volume_Å3_per_atom": 9.91, "density_g_per_cm3": 2.45, "formation_energy_eV_per_atom": -2.448, "band_gap_eV": 5.38, "least_direct_gap_eV": 5.38, "magnetic_order": "none"}, "measured": ["Measured at 298 K: a = 6.762 Å, b = 13.802 Å, c = 7.688 Å and β = 124.09° (Whitfield et al., Acta Crystallographica B, 2007; COD 2102838). The relaxed volume is the same. In the measured cell, the relaxed fractional coordinates put every atom but H within 0.21 Å of its measured place, and every H within 0.27 Å. A measured place of H is often rough, above all where it was found with X-rays, which hardly see H and put it too near the atom that it is bonded to. One Si atom's 4 nearest O in the measured crystal lie at a mean of 1.59 Å, and in the relaxed one the same atoms lie at a mean of 1.64 Å. Either the calculation or the measurement may be at fault, since published coordinates are often much less sure than the cell."], "notes_on_the_results": {"notes": ["Relaxed NaLiHSiB₃O₈: space group P2_1/c, 60 atoms in the primitive cell, 9.91 Å³ per atom, 2.45 g/cm³", "Neighbours: Na has 6 O at 2.25 to 2.75 Å [2 more O at 3.19 to 3.23 Å]. Li has 4 O at 1.88 to 2.02 Å [LiO₄, with angles of 101 to 122°; 1 more O at 2.68 Å]. H has 1 O at 0.99 Å, and faces 1 O at 2.05 Å (O–H···O 174°). Si has 4 O (2 at 1.63, 1 at 1.64 and 1 at 1.65 Å) [SiO₄ tetrahedron, angles 106 to 114°]. B1 and B2 have 4 O at 1.45 to 1.52 Å. B3 has 3 O (2 at 1.37 and 1 at 1.40 Å). O1 and O2 have 1 B at 1.47 to 1.50 Å, 1 Si at 1.64 to 1.65 Å (B–O–Si 123 to 128°) and 1 Na at 2.25 to 2.33 Å. O3 and O5 have 1 B at 1.48 Å, 1 Si at 1.63 Å (B–O–Si 134°) and 1 Li at 1.88 to 1.91 Å. O4 has 2 B at 1.37 and 1.50 Å (120° apart) and 2 Na at 2.45 and 2.75 Å. O6 has 2 B at 1.37 and 1.52 Å (117° apart) and 2 Na at 2.55 and 2.62 Å. O7 has 2 B at 1.45 Å (120° apart) and 1 Li at 1.90 Å. O8 has 1 H at 0.99 Å, 1 B at 1.40 Å and 1 Li at 2.02 Å. The shortest Li–Si distance is 2.96 Å, Na–B 3.01 Å, Na–Si 3.47 Å, Na–Na 3.53 Å and Si–Si 3.84 Å.", "DFT ends in this structure both from the starting structure and from a learned potential's guess.", "Formation energy: −2.448 eV per atom, from bcc Na (space group Im-3m), bcc Li (space group Im-3m), H₂ molecules, Si (space group Fd-3m), α-rhombohedral B (space group R-3m) and O₂ molecules.", "Magnetism: no moments survive from a start with parallel spins.", "Band gap (optB86b-vdW): 5.38 eV, direct, at Γ."]}, "run_times": {"this_calculation": ["The learned potential PET-MAD, first guess at the structure, which DFT may not use (60 atoms): 22 s on 4 vCPUs (AMD EPYC).", "VASP, optB86b-vdW single point, 3 runs (60 atoms): from 3.9 min (8 k-points, spin-polarised, light settings) to 7.2 min (40 k-points) on 32 vCPUs, summing to 16 min.", "The learned potential PET-OMat, finite-difference Hessian to precondition DFT's relaxation, 2 runs (60 atoms): 24 to 25 s each on 4 vCPUs (AMD EPYC).", "VASP, optB86b-vdW relaxation, 2 runs (60 atoms): 15 min (8 k-points, 4 steps) and 19 min (6 k-points, 11 steps) on 32 vCPUs.", "VASP, optB86b-vdW single point with band energies (60 atoms, 18 k-points, bands at 79 k-points): 19 min on 32 vCPUs (AMD EPYC).", "Together these used 37 vCPU-hours."]}}